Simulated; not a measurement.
{"formula": "Hf3TiN4", "space_group": "Pm-3m", "property": "Raman spectrum", "method": {"name": "harmonic modes at Γ, from force constants by displacements in r²SCAN", "program": "The DFT code, with our own scripts for the modes and their symmetries", "known_error": "In our tests on 8 metals, half of 23 measured Raman lines were met within 2.1%, but three were 13 to 15% off."}, "notes": ["The magnetic order has less symmetry than the atoms, and the modes are averaged over its domains, so any splitting that it causes is left out.", "Scattering by magnons is left out.", "The k-points can move a metal's low modes far: in our tests a denser mesh raised one by half in one metal, and made a large imaginary one real in another.", "The values leave out spin–orbit coupling."], "caution": "Some of these results are doubtful; see the notes after them.", "structure": {"cell": {"a": 4.469}, "sites": [["Hf", "3c", 0, 0.5, 0.5], ["Ti", "1a", 0, 0, 0], ["N", "1b", 0.5, 0.5, 0.5], ["N", "3d", 0.5, 0, 0]], "relaxed_in": "r²SCAN", "starting_structure": "an ordered model of a disordered alloy, made by putting other elements into a structure from the Materials Project or the Crystallography Open Database and relaxing it with the learned potential PET-OMat"}, "values": {"lines_allowed_by_symmetry": 0, "strongest_line_cm-1": null, "strongest_line_percent_of_area": null, "strongest_line_efficiency_1e-9_per_cm_per_sr": 0, "total_efficiency_1e-9_per_cm_per_sr": 0, "lines": [], "optical_modes_by_where_symmetry_allows_them": {"infrared": "5T1u", "neither Raman nor infrared": "2T2u"}}, "ground_state": {"method": "r²SCAN", "program": "dft", "energy_above_hull_meV_per_atom": 42, "magnetic_order": "antiferromagnetic"}, "notes_on_the_results": {"notes": ["There is no first-order Raman line. Weaker scattering by pairs of phonons isn't calculated.", "Its harmonic spectrum, by frozen waves, isn't settled, since shifts of the atoms by about 0.003 Å changed the energy or the moments by more than harmonic forces allow. So its stability isn't known, and the same may have spoilt the numbers here.", "The remaining notes are on the crystal's structure and ground state.", "Only some starts reach its moments, and DFT often gives such a metal moments that the real one lacks, so this one's may not be real.", "Relaxing the crystal in its magnetic order failed or led to another order, so its structure is not its own minimum."]}, "run_times": {"this_property": ["r²SCAN finite-difference Γ-point phonons with their ground state (16 atoms, 504 k-points, spin-polarised): 12 min on 16 vCPUs (AMD EPYC)."]}}